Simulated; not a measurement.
{"formula": "Ru2MnSi", "space_group": "P4/mmm", "property": "electric field gradients and quadrupole couplings", "method": {"name": "r²SCAN", "program": "dft", "known_error": "In our tests on 74 crystals, none a known magnet or with a U, 83 quadrupole couplings lay typically 10% from the measured ones, but small ones can be far off, and in four salts with nearly degenerate d orbitals Fe's Mössbauer splittings were mostly 1.6 to 3 times too large."}, "notes": ["The gradients are for atoms at rest. Vzz is the tensor's principal value of largest size. A coupling is the size of eQVzz/h, for the isotope's tabulated quadrupole moment Q (Stone, IAEA, INDC(NDS)-0833, 2021).", "The gradients are those of the magnetic state, whose order, uneven filling of the orbitals or slight distortion can give a site a gradient or an asymmetry that the structure's symmetry forbids. Where it makes a site's atoms differ, the largest is given. An NQR line leaves out the hyperfine field of that order, which would split it.", "The remaining notes are on the crystal's structure and ground state.", "r²SCAN can give a metal moments that are too large, or that the real one lacks, and can choose the wrong order."], "caution": "Some of these results are doubtful; see the notes after them.", "structure": {"cell": {"a": 4.147, "c": 2.957}, "sites": [["Ru", "2e", 0, 0.5, 0.5], ["Mn", "1a", 0, 0, 0], ["Si", "1c", 0.5, 0.5, 0]], "relaxed_in": "r²SCAN", "starting_structure": "a calculated one from the Open Quantum Materials Database"}, "values": {"sites": {"Ru": {"Vzz_1e21_V_per_m2": -1.62, "asymmetry": 0.03, "isotope": "101Ru", "quadrupole_coupling_size_MHz": 18.1, "highest_NQR_line_MHz": 5.41}, "Mn": {"Vzz_1e21_V_per_m2": -1.92, "asymmetry": 0.0, "Vzz_axis": "along c", "isotope": "55Mn", "quadrupole_coupling_size_MHz": 15.3, "highest_NQR_line_MHz": 4.59}, "Si": {"Vzz_1e21_V_per_m2": 1.75, "asymmetry": 0.0}}}, "ground_state": {"method": "r²SCAN", "program": "dft", "energy_above_hull_meV_per_atom": 43, "magnetic_order": "ferromagnetic"}, "notes_on_the_results": {"notes": ["By Löwdin's projections, Mn's d orbitals hold 5.58 electrons, and dxy + dx²−y² − (dxz + dyz)/2 − dz² is −0.05, with z along the axis of Vzz. These counts move charge from anions to cations, so they compare only between sites with like neighbours, and to about 0.03 electron. A positive imbalance makes Vzz more positive, but uneven p orbitals, which aren't counted, often outweigh it.", "At Ru and Si, a coarser mesh of k-points may change the gradient by up to a quarter, or by 0.04 × 10²¹ V/m² where it is small.", "The remaining notes are on the crystal's structure and ground state.", "The crystal lies 43 meV per atom above another structure of this formula, one from the Materials Project in space group Fm-3m."]}, "run_times": {"this_property": ["r²SCAN single point with electric field gradients, 2 runs (4 atoms, spin-polarised): 28 s (7,448 k-points) and 48 s (18,772 k-points) on 16 vCPUs.", "r²SCAN single point (4 atoms, 4,096 k-points, spin-polarised): 97 s on 4 vCPUs (Intel Xeon).", "Together these used 27 vCPU-minutes."]}}